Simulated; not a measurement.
{"formula": "Sr2Mg2Ga", "space_group": "C2/c", "property": "optical response and colour of a metal", "method": {"name": "r²SCAN", "program": "dft", "known_error": "In our tests on 21 metals, its reflectance near 633 nm missed the measured one by 4 percentage points in the median, but by 19 to 28 in copper, TiN and AuAl₂, and in an earlier test by 38 in VN."}, "notes": ["The spectrum is that of independent particles, without local fields or spin–orbit coupling. The free electrons' damping isn't calculated, but taken as 0.1 eV. The transitions between bands are smeared by 0.1 eV, and their lifetimes, which would smooth peaks and dips, are left out.", "A reflectance is a flat surface's at normal incidence, and the colour is that of its mirror reflection in daylight. They and ε are means over polarisations. The film is free-standing and has that mean ε, and the sunlight is AM1.5G. The sphere is far smaller than the wavelength, and a value for a range is a mean over photon energy.", "The lowest plasmon is taken as the first energy at which ε₁ rises through zero with an ε₂ under 2, or under 5 if that zero is sharp. The strongest peak of energy loss can lie far higher. Over 8 eV ε₁ often grazes zero, so the plasmon can be many eV wide, and another zero could have counted. Its energy hasn't been tested against measurement."], "structure": {"cell": {"a": 11.448, "b": 7.233, "c": 7.972, "beta": 110.19}, "sites": [["Sr", "8f", 0.1678, 0.0795, 0.141], ["Mg", "8f", 0.085, 0.3761, 0.4508], ["Ga", "4e", 0, 0.7113, 0.25]], "relaxed_in": "r²SCAN", "starting_structure": "a calculated one from the Alexandria database"}, "values": {"unscreened_plasma_energy_of_free_electrons_eV": 2.58, "least_unscreened_plasma_energy_over_polarisations_eV": 1.96, "polarisation_of_plasmon_and_onset": "in the direction in which the crystal conducts best", "lowest_plasmon_eV": 9.99, "interband_onset_eV": null, "reflectance_percent": {"450 nm": 60, "550 nm": 63, "633 nm": 63, "650 nm": 64}, "permittivity_at_633_nm": {"ε1": -9.0, "ε2": 16}, "interband_ε2": {"0.5 eV": 48, "0.75 eV": 40, "1 eV": 36, "1.25 eV": 35, "1.5 eV": 28, "2 eV": 15, "3 eV": 6.2, "5 eV": 2.7}, "plasmonic_quality_−ε1/ε2_at_633_nm": 0.56, "colour_CIELAB": {"L*": 83, "a*": -1, "b*": 2, "C*": 3}, "sunlight_absorbed_by_an_opaque_piece_percent": 37, "daylight_through_a_10_nm_film_percent": 30, "width_of_hyperbolic_range_eV": 0.0, "absorption_of_a_small_sphere_in_water_um2_per_um3": {"400 to 700 nm": 25, "700 to 1350 nm": 4.8}, "mean_interband_ε2_from_800_to_2500_nm": 37}, "ground_state": {"method": "r²SCAN", "program": "dft", "energy_above_hull_meV_per_atom": 64, "magnetic_order": "none"}, "notes_on_the_results": {"notes": ["The free electrons' plasma energy is 2.58 eV (2.9 along b, 2.8 at 18° from c and 2.0 at 38° from a). The plasmon is given for light polarised in the direction in which the crystal conducts best. With the transitions between bands, the lowest plasmon lies at 9.99 eV, where that polarisation's ε₁ rises through zero and ε₂, with the free electrons' part, is 0.24.", "For light polarised in the direction in which the crystal conducts best, the ε₂ of the transitions between bands is already over 1 at 0.3 eV, the lowest energy that is looked at, so no onset is given. A clear window, in which it stays under 1 just above the plasmon, is looked for only where the plasmon lies under 5 eV.", "At 633 nm, depending on the polarisation, the reflectance runs from 60 to 68%, a contrast of 7 points by the unrounded values.", "The absorption of a small sphere of it in water has no strong, clear peak between 0.5 and 5 eV, but rises to 168 μm² per μm³ by 5 eV. The sphere's plasmon needs ε₁ near −3.5 and a small ε₂.", "From 0.3 eV, the lowest energy that is looked at, to 1.24 eV, ε₁ is negative for one polarisation and positive for another. But to count as hyperbolic it has to be larger in size than ε₂ in both, and no such range is 0.05 eV wide. Within that stretch it comes nearest at 0.38 eV, where ε is −25 + 82i along b and 13 + 41i at 49° from a."]}, "run_times": {"this_property": ["r²SCAN single point with independent-particle optics (10 atoms, 192 k-points, 158 bands, k·p interpolation between the k-points): 44 s on 16 vCPUs (AMD EPYC)."]}}